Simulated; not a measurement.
{"formula": "BaVS3", "space_group": "P6_3/mmc", "property": "orbital make-up of the electronic states", "method": {"name": "r²SCAN, with Löwdin's projections of the states", "program": "our DFT code", "known_error": "In our tests on 61 crystals, our DFT code and VASP agreed within 0.05 eV on a centre and 1 point on a share nine times in ten, but another choice of orbitals often changes a share by 10 to 60% of itself, and typically moves a centre by 0.1 eV, or by 0.3 for an early metal's d and 0.7 for a metal's p."}, "notes": ["Our DFT code projects the states on free atoms' orbitals, made orthogonal by Löwdin's method, and our own script averages over energy, so counts and shares are approximate.", "A shell's centre is the mean energy of the middle 80% of its filled states, over all its element's atoms, and its marks are the means around their 10% and 90% points. Its count includes its share of the bonds, so a formally empty shell has one too.", "Energies are from the Fermi level, and states are counted down to −17 eV. A shell may have gaps between its marks, so its centre is a mean and needn't be a level. Weight in a distant band can pull a mark far out, and the centre too.", "Densities of states are of both spins, and are converged to about 5%, except beside narrow peaks and in dips. Those at the Fermi level are averaged over about 0.1 eV, so beside a steep edge they take in its tail.", "The rest of the states lies in shells that aren't named, such as most elements' outer s, or in no orbital, as between the atoms. Most metals' empty p shells aren't projected on, so their neighbours' counts and shares take in part of that weight.", "The empty d shell of Ba is projected on for the shares, and not for the counts.", "The d shell of Ba is wide enough to take in part of the neighbours' states, so its weight at the Fermi level can be too high.", "These states are calculated without spin–orbit coupling, which would split Ba 5p.", "The remaining notes are on the crystal's structure and ground state.", "A real form can lie above another if it is made at high pressure or temperature. DFT can also misrank two forms, as r²SCAN puts rutile above anatase, and hcp Co above bcc.", "Without a U, r²SCAN can turn an insulating sulfide or selenide with moments into a metal, as r²SCAN did GaV₄S₈ in our tests, though most such metals had no gap in HSE06 either.", "r²SCAN can give a metal moments that are too large, or that the real one lacks, and can choose the wrong order."], "caution": "The crystal's structure or ground state is in some doubt; see the notes after the results.", "structure": {"cell": {"a": 6.7, "c": 5.769}, "sites": [["Ba", "2c", "1/3", "2/3", 0.25], ["V", "2a", 0, 0, 0], ["S", "6h", 0.8374, 0.6748, 0.25]], "relaxed_in": "r²SCAN", "starting_structure": "a measured one from the Crystallography Open Database"}, "values": {"filled_shells": {"Ba 5p": {"electrons_per_atom": 6.0, "centre_eV": -12.93, "lower_mark_eV": -13.6, "upper_mark_eV": -12.1}, "V 3d": {"electrons_per_atom": 3.7, "centre_eV": -2.57, "lower_mark_eV": null, "upper_mark_eV": -0.3}, "S 3p": {"electrons_per_atom": 4.9, "centre_eV": -2.74, "lower_mark_eV": -4.5, "upper_mark_eV": -0.8}}, "states_at_the_fermi_level_per_eV_per_atom": 0.43, "mean_states_per_eV_per_atom_in_ranges_from_the_fermi_level": {"−1.5 to 0 eV": 0.62, "−0.3 to 0 eV": 0.47, "0 to 0.3 eV": 0.36, "0 to 1.5 eV": 0.31}, "shares_at_the_fermi_level_percent": {"V 3d": 64, "S 3p": 31, "Ba 5d": 2, "the rest": 3}, "states_at_the_fermi_level_per_eV_per_atom_of_its_element": {"Ba 5d": 0.049, "V 3d": 1.37, "S 3p": 0.22}}, "ground_state": {"method": "r²SCAN", "program": "our DFT code", "energy_above_hull_meV_per_atom": 44, "magnetic_order": "ferromagnetic"}, "notes_on_the_results": {"notes": ["Part of V 3d lies far down, among the s bands, which pull its lower mark down to −6.2 eV, so that isn't given as a value.", "Within 1.5 eV of the Fermi level the density of states, per eV and atom and averaged over about 0.1 eV, is highest (0.72) at −0.80 eV. Within 1.5 eV of the Fermi level it is lowest (0.16) at +1.00 eV.", "The remaining notes are on the crystal's structure and ground state.", "Another structure of this formula, a measured one (COD 1008375) in space group Cmc2_1, lies 29 meV per atom below the crystal.", "The V ions lie on a symmetry axis and, by a rough count from the net moment, may have their d level partly filled. Uniform strains that split it led to no clearly lower state, but no run started from a Jahn–Teller distortion that alternates from ion to ion. So r²SCAN could have missed a gap that needs such a distortion, or an order of the orbitals or charges."]}, "run_times": {"this_property": ["Our DFT code, r²SCAN single point with density of states, 2 runs (10 atoms, 6×6×6 k-mesh, 12×12×12 k-mesh for the density of states, spin-polarised): 26 to 31 s each on 16 vCPUs (AMD EPYC).", "Of these, the runs added for the analysis of the shells (methods run: r²SCAN) used 6.9 vCPU-minutes.", "Of these, the runs added for the analysis of the Fermi level (methods run: r²SCAN) used 8.3 vCPU-minutes.", "A calculation may also rest on runs that weren't added for it."]}}